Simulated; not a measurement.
{"formula": "EuO", "space_group": "Fm-3m", "property": "the elastic constants, and the bulk, shear and Young's moduli, in a hybrid", "method": {"name": "small strains in a hybrid, starting from the crystal as relaxed in HSEsol", "program": "dft", "run_in": "HSEsol", "in_general": "The crystal is strained slightly along each independent direction, in the hybrid that relaxed it and its own magnetic order. Each cell's atoms are relaxed on a coarse k-mesh, and r²SCAN's change of stress on a fine one corrects for that, except in a magnetic or correlated insulator, or where a strain nearly closes r²SCAN's gap. The moduli are Hill's means at 0 K. The DFT code relaxes the crystal and each strained cell's atoms, and gives the stresses. Our own scripts combine them and fit the constants."}, "caution": "Some of these results are doubtful; see the notes after them.", "structure": {"cell": {"a": 5.056}, "sites": [["Eu", "4a", 0, 0, 0], ["O", "4b", 0.5, 0.5, 0.5]], "relaxed_in": "HSEsol", "starting_structure": "a measured one from the Crystallography Open Database"}, "values": {"bulk_modulus_in_GPa": 102, "shear_modulus_in_GPa": 65, "Young's_modulus_in_GPa": 161}, "notes_on_the_results": {"notes": ["The DFT code strained the relaxed crystal in HSEsol. Its largest moment is 6.74 μB. Its stresses are corrected for a coarse k-mesh by runs of r²SCAN. r²SCAN has next to no gap there, so that correction is rough.", "Elastic constants in GPa (atoms relaxed under strains of about 2%): C₁₁ = 208, C₁₂ = 48.1, C₄₄ = 57.0.", "A polycrystal, by Hill's mean: bulk modulus 102 GPa, shear modulus 65.4 GPa, Young's modulus 161 GPa, Poisson's ratio 0.23.", "With 2,000 k-points on the coarse mesh in place of 1,331, the bulk and shear moduli are 101 and 65.4 GPa, and single strains' stiffnesses move by up to 1%.", "Held at the hybrid's lattice and not its own, and with its atoms relaxed, r²SCAN gives a bulk modulus of 103 GPa and a shear modulus of 64.9 GPa."], "on_the_method": {"caveats": ["The DFT code strained the relaxed crystal in HSEsol. Its largest moment is 6.74 μB. Its stresses are corrected for a coarse k-mesh by runs of r²SCAN.", "r²SCAN has next to no gap there, so that correction is rough.", "With 2,000 k-points on the coarse mesh in place of 1,331, the bulk and shear moduli are 101 and 65.4 GPa, and single strains' stiffnesses move by up to 1%."]}}, "run_times": {"this_calculation": ["r²SCAN relaxation in a fixed cell for the elastic constants, 3 runs (2 atoms, 23×23×23 k-mesh, spin-polarised, 1 step): 15 to 60 s each on 16 vCPUs, summing to 99 s.", "HSEsol relaxation in a fixed cell for the elastic constants, 3 runs (2 atoms, 11×11×11 k-mesh, spin-polarised, 1 step): 40 s to 3.3 min each on 16 vCPUs, summing to 7.1 min.", "r²SCAN single point for the elastic constants, 6 runs (2 atoms, spin-polarised): from 5 s (11×11×11 k-mesh) to 25 s (23×23×23 k-mesh) on 4 vCPUs (Intel Xeon), summing to 1.8 min.", "r²SCAN single point for the elastic constants, 2 runs (2 atoms, 23×23×23 k-mesh, spin-polarised): 19 to 52 s each on 16 vCPUs.", "HSEsol single point for the elastic constants, 2 runs (2 atoms, 2,000 k-points, spin-polarised): 2.3 min each on 16 vCPUs (AMD EPYC).", "Together these used 4.0 vCPU-hours."]}}